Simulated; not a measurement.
{"subject": "Diffusion of one Ir adatom on Ir(111) with Sn in a quarter of its top layer", "series": ["Ir adatoms on Ir(111), with a solute in a quarter of its top layer, in which the solute changes"], "substrate": "The cell has Ir₆₀Sn₄ and one adatom, in 10.84 × 10.84 Å at 60°, and is 22.1 Å high. It was cut from the fcc crystal (a = 3.834 Å in r²SCAN+rVV10), with close-packed rows along x, and its lowest 32 atoms are held. The added element's arrangement is a chosen model, p(2×2), and wasn't compared with others, such as mixed, clustered or misfitted ones. The clean slab was relaxed in each semilocal method, also from one random shake, which found nothing lower by over 0.02 eV. No other reconstruction was tried, whatever the real face does.", "method": {"r²SCAN+rVV10": "Plane-wave PAW in the DFT code, with a cutoff of 570 eV (the middle of a smooth one), 3 × 3 k-points centred on Γ, Gaussian smearing of 0.15 eV extrapolated to zero, and a dipole correction. Spin is collinear, with a free moment. Each site and saddle is converged to 0.03 eV/Å on DFT's own forces, and each saddle's DFT curvature along its path is negative or nearly zero, unless a doubt says otherwise. Forces had an SCF tolerance of 1e-6 eV an atom, which is looser than the default. Each energy had the default, and the program's search for lower electronic states.", "PBEsol": "Converged in the same way at its own lattice constant (-0.1%), with a cutoff of 420 eV. Its points began at r²SCAN+rVV10's, and it had no search of its own for other sites or paths.", "RPBE": "Converged in the same way at its own lattice constant (+1.4%), with a cutoff of 420 eV. Its points began at r²SCAN+rVV10's, and it had no search of its own for other sites or paths.", "search": "The learned potential PET-MAD-S v1.6.0 and then PET-OMAD-S v1.0.0, corrected to this case's 32 r²SCAN+rVV10 points, proposed the structures. From 12 unlike places it found 4 sites and traced 2 paths between sites, and 6 exchanges with one surface atom, of which DFT followed the lowest if it came within about 0.6 eV of the hops. Every energy here is DFT's, but which sites a saddle joins, and the stability of each point in other directions, rest on that corrected potential.", "left_out": "The energies have no zero-point or thermal part, and no spin–orbit coupling. The cell is neutral, and the surface has no defects but those named."}, "known_errors": ["No measurement on a strained, capped, alloyed or partly covered metal was compared. Against 87 measured barriers on flat faces, mostly of metals, r²SCAN+rVV10's median error is 26% (0.08 eV), more often too high than too low, which misses our mark of 20%. Between cases that share an adatom or a substrate and differ by over 0.1 eV, it has the right order in 169 of 186 pairs, with a mean error of 47% of the mean difference. The measurements have errors too, and those of different laboratories sometimes differ severalfold. On the 67 that all three have, the median errors are 25% in r²SCAN+rVV10, 26% in PBEsol and 19% in RPBE.", "Against 26 measured adsorption energies of metal atoms, nearly all on metals, r²SCAN+rVV10's median error is 26% (0.53 eV; always guessing the measured median gives 15%), and it binds too strongly in 21. That misses our mark of 10%.", "A harder search from other starts, begun on another potential, was made for 24 random cases of this sort. It changed none of 31 barriers by over 0.03 eV, and 2 more had a value in only one of the searches. Rearranged structures are only met by chance, and it met one over 0.1 eV below the usual search's lowest in 1 of those cases. In one its lowest site was 1.6 eV (20%) higher.", "In 15 random cases on flat metals, two more layers with a finer k-mesh and more vacuum changed barriers by a mean of 0.01 eV (2% of their mean size) and at most 0.03 eV, and adsorption energies by a mean of 0.04 eV (1% or less of their mean size) and at most 0.14 eV. In 1 case the larger cell gave no barrier. In one more the two cells' lowest sites were unlike structures, 2.8 eV apart.", "In 11 random cases on flat metals, a wider cell changed barriers by a mean of 0.01 eV (3% of their mean size) and at most 0.07 eV, and adsorption energies by a mean of 0.04 eV (1% of their mean size) and at most 0.11 eV. In one more the two cells' lowest sites were unlike structures, 1.1 eV apart."], "meanings": "An adsorption energy is from the clean slab and the free atom, and is negative where the atom binds. A barrier for hopping is the highest saddle on the lowest route that was found from the adatom's lowest site to a copy of it, less that site's energy. A structure counts as rearranged, and not as a site, if an atom of the slab has left its place, or if the adatom lies over 2 Å below where it would touch the slab from above (by covalent radii). In an exchange the adatom takes a surface atom's place, and that atom becomes the adatom. Its barrier also counts from the lowest site.", "doubts": ["Some of these results are doubtful; see the notes after them."], "energies_eV": {"barrier for hopping, in the easiest direction": {"r²SCAN+rVV10": 0.558, "PBEsol": 0.625, "RPBE": 0.531}, "barrier for exchange with a surface atom": {"r²SCAN+rVV10": 0.615, "PBEsol": 0.725, "RPBE": 0.572}, "adsorption energy": {"r²SCAN+rVV10": -5.007, "PBEsol": -5.749, "RPBE": -4.372}, "energy after an exchange, from the adatom's lowest site": {"r²SCAN+rVV10": -2.615}}, "agreement_between_methods": ["The barrier for hopping spans 0.094 eV among these 3 methods, or 16% of their mean size.", "The adsorption energy spans 1.377 eV among these 3 methods, or 27% of their mean size.", "Of the easiest hop and exchange, the easiest hop is lower in r²SCAN+rVV10, PBEsol and RPBE.", "They agree on the sign of each energy that more than one of them gives."], "rates_per_second": {"about": "At 25, 100, 250 and 400 °C, for crossing one copy of that saddle from the site that its barrier counts from, by transition-state theory with no tunnelling or recrossing. Every method takes r²SCAN+rVV10's prefactors, which treat the adatom alone, on a held slab, as a quantum harmonic oscillator. The prefactors haven't been checked against measurements, and an error of 0.1 eV in a barrier changes a rate 49-fold at 25 °C and 5.6-fold at 400 °C.", "hopping, in the easiest direction": {"prefactor": "9.9e11, 9.9e11, 1.0e12, 1.0e12 (from vibrations of 2.0, 2.0 and 4.8 THz at the site, and 4.0 and 4.7 THz across the saddle)", "r²SCAN+rVV10": "3.7e2, 2.9e4, 4.2e6, 6.6e7", "PBEsol": "2.7e1, 3.6e3, 9.5e5, 2.1e7", "RPBE": "1.0e3, 6.7e4, 7.6e6, 1.1e8", "fastest_over_slowest": "39, 19, 8, 5.1"}, "exchange with a surface atom": {"prefactor": "9.9e11, 9.9e11, 1.0e12, 1.0e12 (assumed to be that for hopping in the easiest direction, so these rates may be tenfold off or more)", "r²SCAN+rVV10": "4.0e1, 4.9e3, 1.2e6, 2.5e7", "PBEsol": "5.5e-1, 1.6e2, 1.0e5, 3.7e6", "RPBE": "2.1e2, 1.9e4, 3.1e6, 5.2e7", "fastest_over_slowest": "3.9e2, 1.2e2, 30, 14"}}, "routes_in_r²SCAN+rVV10": {"barrier for hopping, in the easiest direction": "Routes of this height span the whole plane. On the corrected potential one of them has 4 moves, of 0.9, 2.1, 2.1 and 0.9 Å, and advances by (-5.4, 0.0) Å.", "barrier for exchange with a surface atom": "On the corrected potential the Sn atom that is pushed out ends 4.1 Å from where the adatom was."}, "sites_and_saddles_in_r²SCAN+rVV10": {"lowest site": {"place": "an fcc hollow (above no atom of the second layer)", "nearest_neighbours_A": "3 Ir at 2.49", "height_over_the_clean_slab's_outermost_atom_A": 1.42, "most_displaced_atom_of_the_slab": "Ir, by 0.10 Å", "adatom's_Bader_charge_e": -0.2, "adatom's_Hirshfeld_moment_muB": 0.89, "cell's_moment_muB": 1.55, "change_in_the_work_function_eV": -0.31, "atoms_around_the_adatom_A": "Ir 0.00 0.00 0.00; Ir 1.40 -0.81 -1.89; Ir 0.00 1.62 -1.89; Ir -1.41 -0.81 -1.89; Sn 2.74 1.58 -1.43; Sn 0.00 -3.17 -1.44; Sn -2.74 1.58 -1.43"}, "saddle of the hop": {"energy_over_the_lowest_site_eV": 0.558, "place": "0.4 Å from a bridge", "nearest_neighbours_A": "1 Ir at 2.37, 1 Sn at 2.46", "height_over_the_clean_slab's_outermost_atom_A": 1.48, "most_displaced_atom_of_the_slab": "Sn, by 0.58 Å", "adatom's_Bader_charge_e": -0.33, "adatom's_Hirshfeld_moment_muB": 0.58, "cell's_moment_muB": 0.68, "change_in_the_work_function_eV": -0.3, "adatom's_rough_share_of_the_motion_along_the_path": 0.93, "atoms_around_the_adatom_A": "Ir 0.00 0.00 0.00; Ir -1.11 0.03 -2.09; Sn 2.19 0.01 -1.11; Ir 0.43 -2.20 -1.96; Ir 0.39 2.22 -1.97; Ir -2.34 2.39 -2.04; Ir -2.36 -2.39 -2.03; Sn -3.68 -0.02 -1.36"}, "saddle of the exchange": {"energy_over_the_lowest_site_eV": 0.615, "nearest_neighbours_A": "1 Ir at 2.42, 1 Ir at 2.43, 1 Sn at 2.50, 1 Ir at 2.85", "height_over_the_clean_slab's_outermost_atom_A": 0.93, "most_displaced_atom_of_the_slab": "Sn, by 1.89 Å, with its neighbours 1 Ir at 2.50, 1 Ir at 2.60, 1 Ir at 2.61 Å", "adatom's_Bader_charge_e": -0.29, "adatom's_Hirshfeld_moment_muB": 0.25, "cell's_moment_muB": 0.4, "change_in_the_work_function_eV": -0.08, "adatom's_rough_share_of_the_motion_along_the_path": 0.56, "atoms_around_the_adatom_A": "Ir 0.00 0.00 0.00; Ir -1.85 0.44 -1.50; Ir -0.25 -1.92 -1.48; Sn 2.22 1.06 0.43; Ir -0.15 2.47 -1.41; Ir 2.40 -1.83 -1.47; Ir -0.28 -0.38 -3.66; Ir -3.04 -1.99 -1.48; Ir 2.51 2.82 -1.49; Ir 3.85 0.42 -1.49"}, "end of the exchange": {"energy_over_the_lowest_site_eV": -2.615, "nearest_neighbours_A": "2 Ir at 2.61, 2 Ir at 2.67, 1 Sn at 2.68, 2 Ir at 2.72, 3 Ir at 2.75", "height_over_the_clean_slab's_outermost_atom_A": -0.5, "most_displaced_atom_of_the_slab": "Sn, by 2.26 Å, with its neighbours 1 Ir at 2.68, 2 Ir at 2.71 Å", "place": "in the place of the atom that it pushed out", "adatom's_Bader_charge_e": -0.18, "adatom's_Hirshfeld_moment_muB": 0.0, "change_in_the_work_function_eV": -0.09, "atoms_around_the_adatom_A": "Ir 0.00 0.00 0.00; Ir -2.61 -0.02 -0.04; Ir -1.29 2.27 -0.05; Ir -1.29 -2.33 -0.05; Ir 1.37 2.29 -0.05; Sn 1.36 -0.78 2.18; Ir -1.31 -0.82 -2.24; Ir 0.05 1.55 -2.24; Ir 2.75 0.00 -0.01; Ir 1.38 -2.38 -0.01; Ir 1.42 -0.82 -2.21; Ir -2.68 1.54 -2.21; Ir 0.05 -3.16 -2.21; Ir 2.76 1.54 -2.21"}, "other site 1": {"energy_over_the_lowest_site_eV": 0.012, "place": "a bridge", "nearest_neighbours_A": "2 Ir at 2.43, 1 Sn at 2.60", "height_over_the_clean_slab's_outermost_atom_A": 1.43, "most_displaced_atom_of_the_slab": "Sn, by 0.39 Å", "adatom's_Bader_charge_e": -0.31, "adatom's_Hirshfeld_moment_muB": 0.38, "cell's_moment_muB": 0.69, "change_in_the_work_function_eV": -0.31, "atoms_around_the_adatom_A": "Ir 0.00 0.00 0.00; Ir -0.87 1.15 -1.96; Ir 0.56 -1.33 -1.96; Sn 2.04 1.18 -1.08; Ir -2.20 -1.27 -1.95; Ir 0.56 3.41 -2.00; Sn -3.56 1.09 -1.43; Sn -0.84 -3.63 -1.43; Ir 3.24 -1.22 -2.00"}, "other site 2": {"energy_over_the_lowest_site_eV": 0.02, "place": "an hcp hollow (above an atom of the second layer)", "nearest_neighbours_A": "3 Ir at 2.49", "height_over_the_clean_slab's_outermost_atom_A": 1.4, "most_displaced_atom_of_the_slab": "Ir, by 0.09 Å", "adatom's_Bader_charge_e": -0.18, "adatom's_Hirshfeld_moment_muB": 1.17, "cell's_moment_muB": 2.12, "change_in_the_work_function_eV": -0.32, "atoms_around_the_adatom_A": "Ir 0.00 0.00 0.00; Ir -1.39 0.81 -1.89; Ir 0.00 -1.61 -1.89; Ir 1.39 0.80 -1.89; Sn 2.75 -1.59 -1.42; Sn 0.00 3.18 -1.42; Sn -2.75 -1.59 -1.42; Ir 0.00 0.00 -4.12"}}, "clean_surface": {"work_function_eV": {"r²SCAN+rVV10": 4.88, "PBEsol": 4.82, "RPBE": 4.55}, "top_layer's_d_band_centre_from_the_Fermi_level_eV": {"r²SCAN+rVV10": {"Ir": -2.19}}}, "free_atom": {"moment_muB": {"r²SCAN+rVV10": 3.0, "PBEsol": 3.0, "RPBE": 3.0}}, "notes_on_the_results": {"doubts": ["For the clean slab, the program warned in r²SCAN+rVV10 that it couldn't rule out a lower magnetic state."]}, "run_times": ["r²SCAN+rVV10 relaxation of a bulk metal in the DFT code (1 atoms): 12 s on 8 vCPUs (AMD EPYC).", "r²SCAN+rVV10 relaxation of a clean slab (64 atoms): 1,823 s on 16 vCPUs (AMD EPYC).", "search for sites and paths on the learned potential PET-MAD-S v1.6.0 (65 atoms): 544 s on 8 vCPUs (AMD EPYC).", "r²SCAN+rVV10 single points that steer the search in the DFT code, 9 runs (65 atoms): 212 to 373 s each on 16 vCPUs (AMD EPYC).", "search for sites and paths on the learned potential PET-OMAD-S v1.0.0, corrected to the DFT points so far, 4 runs (65 atoms): 228 to 333 s each on 8 vCPUs (AMD EPYC).", "r²SCAN+rVV10 points that settle a minimum, and its search for lower states, in the DFT code, 4 runs (65 atoms): 926 to 1,343 s each on 16 vCPUs (AMD EPYC).", "r²SCAN+rVV10 points that settle a saddle, and its search for lower states, in the DFT code, 2 runs (65 atoms): 1,023 to 1,047 s each on 16 vCPUs (AMD EPYC).", "r²SCAN+rVV10 single point of a clean slab, with the search for lower states, in the DFT code (64 atoms): 1,590 s on 16 vCPUs (AMD EPYC).", "r²SCAN+rVV10 states of a free atom in the DFT code (1 atoms): 242 s on 8 vCPUs (AMD EPYC).", "r²SCAN+rVV10 single points for the adatom's vibrations in the DFT code, 2 runs (65 atoms): 495 to 709 s each on 16 vCPUs (AMD EPYC).", "PBEsol relaxation of a bulk metal in the DFT code (1 atoms): 8 s on 8 vCPUs (AMD EPYC).", "PBEsol relaxation of a clean slab, 2 runs (64 atoms): 24 to 270 s each on 16 vCPUs (AMD EPYC).", "PBEsol single point of a clean slab, with the search for lower states, in the DFT code (64 atoms): 321 s on 16 vCPUs (AMD EPYC).", "PBEsol states of a free atom in the DFT code (1 atoms): 30 s on 8 vCPUs (AMD EPYC).", "PBEsol points that settle a minimum, and its search for lower states, in the DFT code, 3 runs (65 atoms): 291 to 425 s each on 16 vCPUs (AMD EPYC).", "PBEsol points that settle a saddle, and its search for lower states, in the DFT code, 2 runs (65 atoms): 451 to 494 s each on 16 vCPUs (AMD EPYC).", "RPBE relaxation of a bulk metal in the DFT code (1 atoms): 9 s on 8 vCPUs (AMD EPYC).", "RPBE relaxation of a clean slab, 2 runs (64 atoms): 33 to 286 s each on 16 vCPUs (AMD EPYC).", "RPBE single point of a clean slab, with the search for lower states, in the DFT code (64 atoms): 270 s on 16 vCPUs (AMD EPYC).", "RPBE states of a free atom in the DFT code (1 atoms): 49 s on 8 vCPUs (AMD EPYC).", "RPBE points that settle a minimum, and its search for lower states, in the DFT code, 3 runs (65 atoms): 327 to 434 s each on 16 vCPUs (AMD EPYC).", "RPBE points that settle a saddle, and its search for lower states, in the DFT code, 2 runs (65 atoms): 487 to 491 s each on 16 vCPUs (AMD EPYC)."]}